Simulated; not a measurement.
{"formula": "Fr2AgBiBr6", "space_group": "Fm-3m", "property": "refractive index and optical absorption", "method": {"name": "r²SCAN+rVV10 by independent particles, moved to HSE06's gap, without excitons, local fields, phonons or spin–orbit coupling", "program": "dft", "known_error": "In our tests on 54 crystals with direct gaps over 1.2 eV, it missed the refractive index measured below the gap by 3% on average, while Abbe numbers were about a quarter too high, and absorption near the edge was often only half the measured."}, "notes": ["The onsets share the error of HSE06's gap. In our tests on 56 compounds of Tl, Pb or Bi, HSE06 without spin–orbit coupling missed the measured gap by 0.5 eV on average, and was usually too wide.", "Coordinates of k are in the reciprocal axes of the conventional cell.", "The remaining notes are on the crystal's structure and ground state.", "Nearly all the compounds of Fr from which the hull is built are copies of like elements' compounds, so a missing competing phase is likelier than usual.", "r²SCAN+rVV10 puts Cu's and Ag's filled d levels too high, so such a compound's gap is typically 1 to 2 eV too narrow, and can close.", "With spin–orbit coupling a gap in r²SCAN+rVV10 is usually too narrow, so it needn't be nearer the real one than the gap without."], "caution": "Some of these results are doubtful; see the notes after them.", "values": {"refractive_index_at_long_wavelengths": 2.17, "electronic_permittivity": 4.7, "refractive_index_at_589_nm": 2.34, "abbe_number": null, "onset_of_direct_absorption_at_1_per_μm_eV": 3.2, "onset_above_band_gap_eV": 1.11, "onset_of_direct_absorption_at_10_per_μm_eV": 3.2, "direct_absorption_at_589_nm_per_μm": 0, "efficiency_of_an_ideal_solar_cell_0.5_μm_thick_by_direct_absorption_percent": 1.7}, "structure": {"cell": {"a": 11.269}, "sites": [["Fr", "8c", 0.25, 0.25, 0.25], ["Ag", "4a", 0, 0, 0], ["Bi", "4b", 0.5, 0.5, 0.5], ["Br", "24e", 0.2475, 0, 0]], "relaxed_in": "r²SCAN+rVV10", "starting_structure": "a guess, made by putting other elements into another crystal's structure, with its cell estimated from like compounds, by learned potentials and a fit to DFT's volumes"}, "ground_state": {"method": "r²SCAN+rVV10", "program": "dft", "energy_above_hull_meV_per_atom": 0, "magnetic_order": "none"}, "notes_on_the_results": {"notes": ["Every transition is moved up by 0.52 eV, which makes the least direct gap 3.20 eV, as in HSE06. The band gap in HSE06 is 2.09 eV, and without phonons nothing is absorbed between the two.", "The transition across r²SCAN+rVV10's least direct gap, at a point near k = (0.74, 0.48, 0.28), is allowed: its Kane energy 2|p|²/m is 2.33 eV, as a mean over polarisations.", "Up to 10 eV, the mean ε₂, smoothed by 0.1 eV, has peaks of 4.6 at 3.4 eV, 8.6 at 4.1 eV and 4.6 at 8.6 eV.", "The index rises by 0.1775 from 656 to 486 nm, for an Abbe number of 7.6, which doesn't count, since with phonons the crystal would absorb some of that light across its indirect gap.", "Sunlight (AM1.5G) offers 12.7 mA/cm² above the band gap of 2.09 eV, of which a film 500 nm thick on a mirror, with no reflection at its front, absorbs 1.1 by direct transitions. With only the radiative loss of a perfect absorber with that gap, a film's efficiency would be 1.7%. With so indirect a gap a real film also absorbs with a phonon's help, as silicon does, and could be far more efficient.", "Spin–orbit coupling, which is left out, narrows the least direct gap by 0.82 eV, and may move the onsets by as much. A solar cell's efficiency could be far from this one."]}, "run_times": {"this_property": ["HSE06 single point with band energies (10 atoms, 3×3×3 k-mesh, bands at 4 k-points): 9 s on 16 vCPUs (AMD EPYC).", "r²SCAN+rVV10 single point with independent-particle optics, 2 runs (10 atoms, 4×4×4 k-mesh): 41 s (1 k-point for the optics, 25 empty bands) and 4.7 min (61 empty bands, k·p interpolation between the k-points) on 4 vCPUs (Intel Xeon).", "Together these used 24 vCPU-minutes."]}}